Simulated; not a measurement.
{"formula": "Sr5P3F", "space_group": "P6_3/mcm", "property": "electric field gradients and quadrupole couplings", "method": {"name": "r²SCAN+rVV10", "program": "dft", "known_error": "In our tests on 74 crystals, 83 quadrupole couplings of various elements lay typically 10% from the measured ones, and within 25% four times in five, though small ones can be far off."}, "notes": ["The gradients are for atoms at rest. Vzz is the tensor's principal value of largest size. A coupling is the size of eQVzz/h, for the isotope's tabulated quadrupole moment Q (Stone, IAEA, INDC(NDS)-0833, 2021). A site's number counts its element's sites in the structure's order.", "The remaining notes are on the crystal's structure and ground state.", "The gap in r²SCAN+rVV10 is typically 20 to 30% too narrow, by our tests."], "structure": {"cell": {"a": 8.726, "c": 6.895}, "sites": [["Sr", "4d", "1/3", "2/3", 0], ["Sr", "6g", 0.2471, 0, 0.25], ["P", "6g", 0.6078, 0, 0.25], ["F", "2b", 0, 0, 0]], "relaxed_in": "r²SCAN+rVV10", "starting_structure": "a guess, made by putting other elements into another crystal's structure, and relaxing or resizing it with learned potentials"}, "values": {"sites": {"Sr1": {"Vzz_1e21_V_per_m2": 2.66, "asymmetry": 0.0, "Vzz_axis": "along c (towards a neighbouring Sr)", "isotope": "87Sr", "quadrupole_coupling_size_MHz": 19.6, "highest_NQR_line_MHz": 3.27}, "Sr2": {"Vzz_1e21_V_per_m2": -8.47, "asymmetry": 0.34, "Vzz_axis": "at right angles to c (towards a neighbouring P)", "isotope": "87Sr", "quadrupole_coupling_size_MHz": 62.5, "highest_NQR_line_MHz": 10.3}, "P": {"Vzz_1e21_V_per_m2": 1.93, "asymmetry": 0.64}, "F": {"Vzz_1e21_V_per_m2": 1.85, "asymmetry": 0.0}}}, "ground_state": {"method": "r²SCAN+rVV10", "program": "dft", "energy_above_hull_meV_per_atom": 0, "magnetic_order": "none"}, "run_times": {"this_property": ["r²SCAN+rVV10 single point with electric field gradients (18 atoms, 150 k-points): 9 s on 16 vCPUs (AMD EPYC)."]}}